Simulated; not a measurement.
{"formula": "AcCrTeO6", "space_group": "P312", "property": "relaxed structure and formation energy", "method": {"name": "r²SCAN+U (U = 1 eV on Cr)", "program": "dft", "known_error": "On oxides and halides with a U in our tests, it missed measured formation enthalpies by 0.03 eV per atom and volumes by 1% on average."}, "notes": ["A learned potential took the relaxation's first steps, and DFT finished it. No distortion of lower symmetry was looked for, except any that an order of spins or orbitals brings, so the crystal may be unstable against one.", "The values with spin–orbit coupling rest on a further run, with no atom moved and the spins started along c. All the others leave it out.", "The hull is built from a list of measured and predicted phases of these elements, in the same method. Most of those were relaxed by a learned potential and then loosely by DFT, which in a few left the potential's cell as it was.", "The energies of the metals with a U, and of O₂, F₂ and Cl₂, each have a shift that is fitted to measured formation enthalpies.", "The formation energy is relative to Cr's fitted energy, fcc Ac, trigonal Te and O₂'s fitted energy.", "Actinium has no stable isotope, so this crystal is radioactive.", "Its gap is called direct or indirect in the zone of the magnetic cell, which is twice as large as the crystal's primitive cell and folds its bands.", "In our tests on oxides, the gap in r²SCAN with a U missed measured ones by 0.5 eV on average, and was about as often too wide as too narrow.", "r²SCAN+U can choose the wrong magnetic order, or give one to a crystal that really has none."], "values": {"formation_energy_eV_per_atom": -2.423, "energy_above_hull_meV_per_atom": 0, "band_gap_eV": 2.84, "gap_is_direct": false, "least_direct_gap_eV": 2.9, "density_g_per_cm3": 6.61, "volume_Å3_per_atom": 14.03, "magnetic_order": "antiferromagnetic", "kind_of_order_is_decided_in_this_method": true, "net_moment_μB_per_formula_unit": 0.0, "formation_energy_with_spin_orbit_eV_per_atom": -2.414, "band_gap_with_spin_orbit_eV": 2.84, "dimensions_of_bonding": 3, "is_polar": false, "nearest_neighbours_Å": {"Te–O": 1.93, "Cr–O": 1.99, "Ac–O": 2.53}, "neighbours": {"Cr": "6 O at 1.99 Å [CrO₆ octahedron, angles 79 to 97°]", "Ac": "6 O at 2.53 Å [AcO₆ octahedron, angles 84 to 97°]", "Te": "6 O at 1.93 Å [TeO₆ octahedron, angles 82 to 97°]", "O": "1 Te at 1.93 Å, 1 Cr at 1.99 Å (Te–O–Cr 100°) and 1 Ac at 2.53 Å"}, "lowest_mixture_of_other_formulas": [{"formula": "Ac2TeO6", "space_group": "P2_12_12_1", "share_of_atoms": 0.5, "formation_energy_eV_per_atom": -2.834, "structure_is_by_analogy": true}, {"formula": "Cr2TeO6", "space_group": "P4_2/mnm", "share_of_atoms": 0.5, "formation_energy_eV_per_atom": -1.906}], "energy_above_that_mixture_meV_per_atom": -53}, "structure": {"cell": {"a": 5.202, "c": 5.389}, "sites": [["Cr", "1a", 0, 0, 0], ["Ac", "1d", "1/3", "2/3", 0.5], ["Te", "1e", "2/3", "1/3", 0], ["O", "6l", 0.3423, 0.0478, 0.798]], "relaxed_in": "r²SCAN+U (U = 1 eV on Cr)", "before_relaxation": {"source": "a calculated one from the Alexandria database", "space_group": "P312", "cell": {"a": 5.272, "c": 5.401}, "sites": [["Cr", "1a", 0, 0, 0], ["Ac", "1d", "1/3", "2/3", 0.5], ["Te", "1e", "2/3", "1/3", 0], ["O", "6l", 0.3432, 0.0469, 0.7954]]}}, "notes_on_the_results": {"notes": ["Through its 6 O, Cr shares edges with 3 Te, and corners with 6 Ac. Through its 6 O, Ac shares corners with 6 Cr and 6 Te. Through its 6 O, Te shares edges with 3 Cr, and corners with 6 Ac.", "Another structure of this formula, one built by analogy with a form of LaCrTeO₆, in space group P-31c, lies 1 meV per atom above the crystal, which counts as a tie, and has nearly the same volume.", "Occupations of the d shells' natural orbitals, out of 1 for each spin, with U = 1 eV on Cr: Cr, majority 0.98 × 3, 0.30 × 2 and minority 0.24 × 2, 0.09 × 2, 0.07."]}, "run_times": {"relaxation_and_ground_state": ["The learned potential PET-OMat, first guess at the structure, which DFT may not use (9 atoms): 7 s on 4 vCPUs (AMD EPYC).", "r²SCAN+U single point, 8 runs: from 15 s (9 atoms, 4×4×4 k-mesh, light settings) to 96 s (9 atoms, 336 k-points, spin-polarised) on 4 vCPUs (Intel Xeon), summing to 6.3 min.", "r²SCAN+U single point, 2 runs (spin-polarised): 21 s (36 atoms, 16 k-points, light settings) and 2.5 min (18 atoms, 168 k-points) on 16 vCPUs (Intel Xeon).", "r²SCAN+U relaxation (9 atoms, 81 k-points, spin-polarised, 5 steps): 2.1 min on 4 vCPUs (Intel Xeon).", "r²SCAN+U single point with band energies, 2 runs (18 atoms, 168 k-points, spin-polarised): 2.1 min (bands at 10 k-points) and 2.4 min (bands at 92 k-points) on 16 vCPUs (Intel Xeon).", "r²SCAN+U single point with band energies (18 atoms, 24 k-points, bands at 14 k-points, spin-polarised): 2.4 min on 4 vCPUs (Intel Xeon).", "r²SCAN+U+SOC single point with band energies (18 atoms, 24 k-points, bands at 14 k-points): 2.5 min on 16 vCPUs (Intel Xeon).", "Together these used 3.4 vCPU-hours."]}}